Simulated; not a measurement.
{"formula": "Cs2Ag2NpTe4", "space_group": "C2/m", "property": "orbital make-up of the electronic states", "method": {"name": "r²SCAN+rVV10, with Löwdin's projections of the states", "program": "our DFT code", "known_error": "In our tests on 61 crystals, our DFT code and VASP agreed within 0.05 eV on a centre and 1 point on a share nine times in ten, but another choice of orbitals often changes a share by 10 to 60% of itself, and typically moves a centre by 0.1 eV, or by 0.3 for an early metal's d and 0.7 for a metal's p."}, "notes": ["Our DFT code projects the states on free atoms' orbitals, made orthogonal by Löwdin's method, and our own script averages over energy, so counts and shares are approximate.", "A shell's centre is the mean energy of the middle 80% of its filled states, over all its element's atoms, and its marks are the means around their 10% and 90% points. Its count includes its share of the bonds, so a formally empty shell has one too.", "Energies are from the valence-band top, and states are counted down to −12 eV, or −17 for Cs 5p, Np 6d, Te 5s and Te 5p. A shell may have gaps between its marks, so its centre is a mean and needn't be a level. Weight in a distant band can pull a mark far out, and the centre too.", "In reality the 5f states of Np are much changed by spin–orbit coupling and by correlation, which are left out, so their figures are only a rough guide.", "The shares of the highest filled and the lowest empty state are means over any states that are degenerate with them. Those within 0.3 eV can differ, since a flatter band nearby can outweigh that state.", "The rest of the states lies in shells that aren't named, such as most elements' outer s, or in no orbital, as between the atoms. Most metals' empty p shells aren't projected on, so their neighbours' counts and shares take in part of that weight.", "The empty d shell of Cs isn't projected on, so the other atoms' shares take in part of that weight.", "The d shell of Np is wide enough to take in part of the neighbours' states, so its weight in the filled states can be too high.", "These states are calculated without spin–orbit coupling, which would split Cs 5p and Te 5p.", "The remaining notes are on the crystal's structure and ground state.", "A partly filled 5f shell has several states in r²SCAN, and a calculation can end in one that is up to 0.1 eV per atom above the lowest, with another gap and another ranking of the magnetic orders.", "The ground state's moments on neptunium are the spins alone, without the orbital moments that spin–orbit coupling brings. The real moments on neptunium, and their order, may be quite different, or they may vanish.", "r²SCAN+rVV10 can choose the wrong magnetic order, or give one to a crystal that really has none."], "caution": "The crystal's structure or ground state is in some doubt; see the notes after the results.", "values": {"filled_shells": {"Cs 5p": {"electrons_per_atom": 6.0, "centre_eV": -8.86, "lower_mark_eV": -9.1, "upper_mark_eV": -8.7}, "Ag 4d": {"electrons_per_atom": 9.9, "centre_eV": -4.0, "lower_mark_eV": -4.6, "upper_mark_eV": -2.4}, "Np 6d": {"electrons_per_atom": 2.3, "centre_eV": null, "lower_mark_eV": null, "upper_mark_eV": -1.3}, "Np 5f": {"electrons_per_atom": 4.0, "centre_eV": -1.2, "lower_mark_eV": -1.8, "upper_mark_eV": -0.7}, "Te 5s": {"electrons_per_atom": 1.7, "centre_eV": -10.71, "lower_mark_eV": -11.1, "upper_mark_eV": -8.5}, "Te 5p": {"electrons_per_atom": 4.7, "centre_eV": -2.03, "lower_mark_eV": -4.1, "upper_mark_eV": -0.7}}, "shares_within_0.3_eV_of_the_valence_band_top_percent": {"Te 5p": 64, "Ag 4d": 15, "Np 5f": 13, "Np 6d": 5, "the rest": 2}, "shares_within_0.3_eV_of_the_conduction_band_bottom_percent": {"Np 5f": 73, "Te 5p": 20, "Ag 4d": 2, "Np 6d": 2, "Te 5s": 1, "the rest": 3}, "shares_of_the_highest_filled_state_percent": {"Te 5p": 59, "Np 5f": 26, "Ag 4d": 13, "the rest": 2}, "shares_of_the_lowest_empty_state_percent": {"Np 5f": 76, "Te 5p": 16, "Ag 4d": 2, "Te 5s": 1, "the rest": 5}}, "structure": {"cell": {"a": 16.447, "b": 4.526, "c": 8.935, "beta": 108.75}, "sites": [["Cs", "4i", 0.1341, 0, 0.5678], ["Ag", "4i", 0.3165, 0, 0.0158], ["Np", "2a", 0, 0, 0], ["Te", "4i", 0.1921, 0, 0.1813], ["Te", "4i", 0.4852, 0, 0.2277]], "relaxed_in": "r²SCAN+rVV10", "starting_structure": "a calculated one from the Alexandria database"}, "ground_state": {"method": "r²SCAN+rVV10", "program": "our DFT code", "energy_above_hull_meV_per_atom": 0, "magnetic_order": "antiferromagnetic"}, "notes_on_the_results": {"notes": ["Part of Np 6d lies far down, among the s bands, which pull its lower mark down to −10.6 eV, and can pull its centre too, which comes out at −3.29 eV, so neither is given as a value.", "The highest energy at which Cs 5p holds most of the states is −8.62 eV, and the next band begins 3.85 eV above that.", "The remaining notes are on the crystal's structure and ground state.", "The ground state's band edges weren't searched for again with spin–orbit coupling, so its gap with that may be too wide.", "In r²SCAN+rVV10, a gap as narrow as this crystal's is often half the real one, or less."]}, "run_times": {"this_property": ["Our DFT code, r²SCAN+rVV10 single point with density of states, with its SCF unconverged (18 atoms, 4×4×4 k-mesh, 7×7×7 k-mesh for the density of states, spin-polarised): 5.7 min on 16 vCPUs (AMD EPYC).", "Our DFT code, r²SCAN+rVV10 single point with density of states (18 atoms, 4×4×4 k-mesh, 7×7×7 k-mesh for the density of states, spin-polarised): 12 min on 32 vCPUs (Intel Xeon).", "Together these used 8.1 vCPU-hours."]}}